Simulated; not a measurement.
{"film": "amorphous In–Ga–Zn oxide (In:Ga:Zn = 5:1:3)", "defect": "an oxygen vacancy", "method": "Plane-wave PAW DFT in VASP 6.6.1, with the potentials In_d, Ga_d_GW, Zn, O and H, at 450 eV, in a periodic amorphous cell of about 72 metal atoms, made self-consistent at the one k-point (¼, ¼, ¼). Each run begins with a rough one in PBEsol, which in a charged cell gives a BRMIX warning, as it starts from neutral atoms. Every run is a single point at a structure that r²SCAN relaxed in our DFT code, in a cell that a learned potential had quenched. A defect's structure is a minimum from a search about one site. It needn't be the lowest there, nor its charge the stable one. The cell has one defect for about 100 O, and a uniform background cancels any charge. Its O are matched to the perfect film's by the least movement, which also names any vacant site, and a distance from the defect is from the nearest of that site and its H. The O K edge is the absorption of X-rays by one O's 1s electron, in the dipole approximation, as the mean of three polarisations. The cell is made self-consistent, without spin, with a whole 1s electron or half of one taken from that O and from the cell, in the meta-GGA r²SCAN or LAK. With that density held, the empty levels are found at four special k-points. A line's energy is its level, plus the cost in total energy of the whole hole in the same functional, plus one constant for each method, which puts crystalline ZnO's highest peak at 537.6 eV, the median of seven published spectra, which span 1.1 eV. Lines are Gaussians, 1 eV wide at half height, and there are no vibrations or excitations of a second electron. Everything is for 528 to 548 eV. The edge is where the cross-section first reaches 0.25 Mb, the mean energy is weighted by it, and a peak is a maximum that stands out by 3% of the highest. An initial-state shift is the depth of r²SCAN's 1s level with no hole, less the mean in the perfect cell. For that, the levels of the half of the atoms that lie furthest from the defect are aligned with the perfect cell's. The O is the hydroxyl's, or at a vacancy the one within 4 Å whose level the vacancy changes most, up or down. It's compared with the O at the same site of the perfect film. A film's spectrum would be the mean over all its O. In, Ga and Zn count as bonded to O within 2.65, 2.35 and 2.5 Å, and to H within 2.45, 2.2 and 2.25, and H to O within 1.3.", "film's_making": "The film is modelled by 6 cubic, periodic and stoichiometric cells of 168 atoms, with no surface and no hydrogen of their own. A learned potential cooled each from a melt, at 10 K/ps from 1,900 to 700 K, at no pressure. 2 more of this film's cells were dropped for beginning to crystallise. r²SCAN relaxed the cells to zero pressure, though a cube keeps a shear stress of about 1 GPa, and aged them: it put a vacancy (neutral, and +2) or a proton at each O, or a hydride beside each metal atom, relaxed, undid that and relaxed again, and kept any form that was over 0.04 eV lower with no O–O or metal–metal bond. A wider search can still find lower ones. A sputtered or ALD film isn't made so, and its structure may differ.", "known_errors": "At three sites in r²SCAN with a whole hole, a 3×3×3 mesh in place of the four k-points changed the cross-section by 1% on average, and moved the edge and peaks by at most 0.1 eV, though a faint peak can come or go. No larger cell was tried, and no second code has repeated a spectrum.", "lab_check": "Six measured peaks of crystalline β-Ga₂O₃, In₂O₃ and Mg(OH)₂ were compared with our nearest ones. On the scale that we had fixed beforehand, from the highest peaks of ZnO and MgO, r²SCAN's with a whole hole were 1.0 eV off on average, or 30% of the peaks' spacing, which misses our bar of 15%. That matched different peaks of MgO, so after seeing the spectra we set the scale here on ZnO alone. On it the miss is 0.5 eV (15%) with a whole hole in either functional, which is no fresh test. Half a hole does as well on the oxides, but gives no separate first peak in the hydroxide. The heights weren't checked, and we found no measured spectrum of a film like these or of a defect.", "series": "O K edges: oxygen vacancies in amorphous In–Ga–Zn oxide (In:Ga:Zn = 5:1:3)", "cell": {"name": "cell 5, site 89", "atoms_with_no_defect": "In40 Ga8 Zn24 O96", "side_Å": 12.97, "film's_density_g/cm³": 6.31}, "charge": "0", "metals_about_the_vacant_site_in_the_perfect_film": "In2Zn2", "atoms_within_4_Å_of_the_defect_or_described_below,_by_their_numbers_in_this_cell,_xyz_in_Å": "the vacant site: 0.00 0.00 0.00; Zn 66: -0.12 1.33 -0.79; Zn 58: -0.90 -1.21 -0.85; In 5: -0.50 -0.15 1.95; In 23: 1.91 -1.33 0.20; O 92: 0.14 -2.50 0.27; O 163: 1.48 -0.92 2.31; O 108: 1.94 1.63 1.77; O 116: 0.04 1.45 -2.79; O 147: 1.41 2.69 -0.90; O 148: -1.69 2.61 -0.64; O 154: -2.20 -1.45 1.79; O 129: 3.17 0.25 -0.45; O 162: -2.01 1.40 2.16; Ga 40: 2.72 1.94 0.16; O 80: -0.54 -2.05 -2.64; O 103: -2.83 -1.66 -1.10; Ga 44: -2.90 1.90 0.58; O 150: 2.48 -2.05 -1.82; In 18: -0.40 -0.27 -3.88; Zn 52: -2.09 2.19 -2.58", "about_this_form": ["This form is a minimum in r²SCAN, but not in HSE06. Relaxing it in HSE06 in our DFT code led to another structure, with a move of 0.5 Å. All values here, HSE06's included, are at r²SCAN's structure."], "O": "atom 92", "is": "the most changed O within 4 Å", "neighbours_(and_how_many_O_each_metal_has)": "Zn at 1.99 Å (3 O), In at 2.13 Å (5 O), In at 2.25 Å (6 O), In at 2.41 Å (5 O)", "from_the_defect_Å": 2.51, "in_the_perfect_film": "Zn at 2.00 Å (4 O), In at 2.18 Å (6 O), In at 2.22 Å (6 O), In at 2.25 Å (5 O)", "moved_from_there_Å": 0.21, "initial-state_shift_in_r²SCAN_eV": -0.21, "of_which_the_change_from_the_perfect_film_eV": 0.26, "absorption_in_the_perfect_film": {"cross-section_in_Mb_at_every_0.5_eV_from_528_eV": {"r²SCAN, whole hole": "0.00 0.00 0.00 0.00 0.02 0.06 0.16 0.34 0.58 0.79 0.78 0.64 0.59 0.58 0.55 0.54 0.57 0.67 0.78 0.91 0.98 0.96 0.90 0.78 0.67 0.60 0.53 0.45 0.40 0.38 0.36 0.32 0.29 0.28 0.27 0.26 0.27 0.26 0.28 0.32 0.32", "r²SCAN, half a hole": "0.00 0.00 0.01 0.02 0.06 0.13 0.23 0.38 0.60 0.80 0.80 0.69 0.62 0.59 0.57 0.57 0.63 0.73 0.87 0.99 1.10 1.17 1.12 1.00 0.89 0.82 0.70 0.59 0.54 0.51 0.46 0.40 0.36 0.33 0.31 0.32 0.31 0.31 0.35 0.37 0.35", "LAK, whole hole": "0.00 0.00 0.00 0.00 0.02 0.07 0.17 0.34 0.57 0.76 0.74 0.61 0.57 0.56 0.55 0.54 0.57 0.65 0.75 0.89 0.96 0.94 0.86 0.75 0.64 0.58 0.52 0.44 0.39 0.37 0.35 0.31 0.28 0.27 0.26 0.26 0.27 0.26 0.28 0.32 0.31"}, "peaks_in_eV_(and_Mb)": {"r²SCAN, whole hole": "532.7 (0.82), 538.1 (0.98)", "r²SCAN, half a hole": "532.7 (0.83), 538.5 (1.17)", "LAK, whole hole": "532.7 (0.78), 538.0 (0.96)"}, "edge_eV": {"r²SCAN, whole hole": 531.28, "r²SCAN, half a hole": 531.08, "LAK, whole hole": 531.26}, "mean_energy_eV": {"r²SCAN, whole hole": 538.28, "r²SCAN, half a hole": 538.49, "LAK, whole hole": 538.29}}, "absorption_with_the_defect": {"cross-section_in_Mb_at_every_0.5_eV_from_528_eV": {"r²SCAN, whole hole": "0.00 0.00 0.00 0.01 0.05 0.17 0.37 0.48 0.57 0.70 0.75 0.62 0.48 0.43 0.49 0.58 0.66 0.73 0.79 0.87 0.91 0.88 0.83 0.73 0.58 0.51 0.46 0.39 0.37 0.40 0.39 0.35 0.29 0.26 0.26 0.26 0.28 0.28 0.27 0.29 0.30", "r²SCAN, half a hole": "0.00 0.00 0.02 0.06 0.14 0.30 0.46 0.51 0.62 0.80 0.84 0.68 0.51 0.47 0.54 0.60 0.68 0.78 0.90 1.00 1.07 1.11 1.09 0.92 0.77 0.68 0.56 0.50 0.50 0.50 0.47 0.39 0.34 0.32 0.31 0.32 0.32 0.31 0.32 0.33 0.33", "LAK, whole hole": "0.00 0.00 0.00 0.01 0.06 0.19 0.38 0.47 0.55 0.66 0.71 0.59 0.46 0.42 0.49 0.58 0.65 0.71 0.76 0.85 0.89 0.85 0.80 0.70 0.56 0.49 0.44 0.38 0.37 0.39 0.38 0.34 0.28 0.25 0.26 0.26 0.28 0.27 0.27 0.29 0.29"}, "peaks_in_eV_(and_Mb)": {"r²SCAN, whole hole": "532.9 (0.76), 538.0 (0.91), 542.6 (0.40)", "r²SCAN, half a hole": "532.8 (0.85), 538.7 (1.12)", "LAK, whole hole": "532.9 (0.72), 537.9 (0.89)"}, "edge_eV": {"r²SCAN, whole hole": 530.71, "r²SCAN, half a hole": 530.35, "LAK, whole hole": 530.65}, "mean_energy_eV": {"r²SCAN, whole hole": 538.11, "r²SCAN, half a hole": 538.16, "LAK, whole hole": 538.11}}, "change_from_the_perfect_film_eV": {"edge": {"r²SCAN, whole hole": -0.58, "r²SCAN, half a hole": -0.72, "LAK, whole hole": -0.61}, "mean energy": {"r²SCAN, whole hole": -0.17, "r²SCAN, half a hole": -0.33, "LAK, whole hole": -0.18}}, "run_times": ["r²SCAN ground state, with core levels and field gradients, in VASP, 2 runs (167 to 168 atoms): 733 to 848 s each on 16 vCPUs (AMD EPYC, Intel Xeon).", "r²SCAN single point with a core hole, and its absorption at that density, in VASP, 2 runs (167 to 168 atoms): 1,365 to 1,691 s each on 16 vCPUs (AMD EPYC).", "r²SCAN single point with half a core hole, and its absorption at that density, in VASP, 2 runs (167 to 168 atoms): 2,952 to 3,172 s each on 16 vCPUs (AMD EPYC).", "LAK single point with a core hole, and its absorption at that density, in VASP, 2 runs (167 to 168 atoms): 2,024 to 2,524 s each on 16 vCPUs (AMD EPYC, Intel Xeon).", "LAK ground state, with core levels and field gradients, in VASP, 2 runs (167 to 168 atoms): 728 to 760 s each on 16 vCPUs (AMD EPYC)."]}